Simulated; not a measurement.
{"material": "amorphous Zn₀.₈Y₀.₂O₁.₁ on GaN", "family": "amorphous insulators on GaN and silicon carbide", "design": {"channel": "GaN", "host": "Zn", "guest": "Y", "share": 0.2, "nitrogen": 0}, "what": "one periodic stack of amorphous Zn₀.₈Y₀.₂O₁.₁ and GaN(0001), with two interfaces", "formula": "Ga120Y12Zn48H18N120O75", "method": "Quenched from the melt with the learned potential PET-MAD, and partly relaxed in r²SCAN with the channel's inner planes held. The barriers use this stack's line-up, HSE06 edges for the channel, and dielectric-dependent PBE0 edges for the vibrating glass. The channel is two mirrored halves, whose backs are capped with hydrogen and face each other across a gap.", "check_against_measurements": {"summary": "Barriers for holes were compared with 18 photoemission values from three groups, mostly of simple oxides on GaN. A change of insulator within one group's values was 0.63 eV off, against 1.03 eV for predicting no change, but among the metal oxides alone it was hardly better than predicting no change. Barriers for electrons failed the same check (1.6 eV off, no better than no change), and oxynitrides, the interface's own dipole and the other properties are unchecked.", "properties": {"barrier for holes": {"bar": "missed, with an error in a change of 0.63 eV, where 0.5 was allowed and predicting no change gives 1.03", "least_change_taken_as_resolved": "0.65 eV"}}, "failed": {"barrier for electrons": "an error in a change of 1.63 eV, against a bar of 0.50 and 1.60 for predicting no change"}}, "known_limit": "Against 12 measured cases on GaN and SiC, ten of this method's conduction edges were within about 0.8 eV, as often high as low. MgO's was about 3 eV too low, and that of an oxide of Al and Ti 1.5 eV too high. So a change in the barrier for electrons between insulators was no better than predicting none.", "caveats": ["By our own rule, a cell is partly crystallised if its cations' strongest Bragg peak is over half a perfect crystal's. Glassy ones have 0.15 to 0.4 of it, and some lie between.", "The hybrid's gaps of these glasses can miss those of real films by about 2 eV either way. Silica's is 9.9 eV against a measured 8.9 (Afanas'ev and Stesmans, 2000), and MgO's barriers on GaN are 2.3 eV for holes and 0.1 for electrons, against a measured 1.2 and 2.8 (Supardan and colleagues, 2019)."], "against_photoemission": "This very pair wasn't compared. In the check's ZnO on GaN, the barrier for holes is 0.71 eV below one group's measured value. This design may miss by another amount.", "quench_ps": 13.8, "partly_crystallised": false, "strongest_bragg_peak_of_the_cations": 0.323, "barriers_ev": {"electrons": -0.34, "holes": 0.825}, "r2scan_gap_at_one_k_point_ev": 1.943, "largest_force_left_ev_angstrom": 0.143, "structure_from_learned_potential": {"lattice_angstrom": [[9.567, 5.524, 0.0], [-9.567, 5.524, 0.0], [0.0, 0.0, 47.166]], "sites_fractional": [["Ga", 0.0016, 0.5048, 0.5945], ["Ga", 0.1641, 0.8366, 0.5952], ["Ga", 0.9999, 0.0014, 0.5947], ["Ga", 0.167, 0.3353, 0.5928], ["Ga", 0.334, 0.6751, 0.5941], ["Ga", 0.3313, 0.1675, 0.5959], ["Ga", 0.5003, 0.5059, 0.5941], ["Ga", 0.6647, 0.8366, 0.5939], ["Ga", 0.5033, 0.0054, 0.5948], ["Ga", 0.6629, 0.3351, 0.5939], ["Ga", 0.8307, 0.6701, 0.5956], ["Ga", 0.8353, 0.1727, 0.5945], ["N", 0.166, 0.6712, 0.5811], ["N", 0.3334, 0.0021, 0.5819], ["N", 0.1657, 0.1672, 0.5809], ["N", 0.333, 0.5062, 0.5812], ["N", 0.4998, 0.838, 0.5805], ["N", 0.4962, 0.3356, 0.5813], ["N", 0.6671, 0.6707, 0.5808], ["N", 0.8339, 0.0045, 0.5816], ["N", 0.6686, 0.1709, 0.5809], ["N", 0.8332, 0.5037, 0.5819], ["N", 0.9978, 0.8346, 0.5814], ["N", 0.0006, 0.338, 0.5808], ["Ga", 0.1666, 0.6674, 0.5398], ["Ga", 0.3333, 0.0003, 0.5403], ["Ga", 0.1668, 0.1662, 0.5397], ["Ga", 0.3336, 0.5012, 0.5397], ["Ga", 0.5, 0.834, 0.5395], ["Ga", 0.499, 0.3332, 0.5399], ["Ga", 0.6671, 0.6671, 0.5397], ["Ga", 0.8337, 0.0007, 0.54], ["Ga", 0.6669, 0.1669, 0.5397], ["Ga", 0.8334, 0.5008, 0.5402], ["Ga", 0.9997, 0.8332, 0.54], ["Ga", 0.9998, 0.3339, 0.5395], ["N", 0.0, 0.5, 0.5262], ["N", 0.1667, 0.8333, 0.5262], ["N", 0.0, 0.0, 0.5262], ["N", 0.1667, 0.3333, 0.5262], ["N", 0.3333, 0.6667, 0.5262], ["N", 0.3333, 0.1667, 0.5262], ["N", 0.5, 0.5, 0.5262], ["N", 0.6667, 0.8333, 0.5262], ["N", 0.5, 0.0, 0.5262], ["N", 0.6667, 0.3333, 0.5262], ["N", 0.8333, 0.6667, 0.5262], ["N", 0.8333, 0.1667, 0.5262], ["Ga", 0.0, 0.5, 0.4847], ["Ga", 0.1667, 0.8333, 0.4847], ["Ga", 0.0, 0.0, 0.4847], ["Ga", 0.1667, 0.3333, 0.4847], ["Ga", 0.3333, 0.6667, 0.4847], ["Ga", 0.3333, 0.1667, 0.4847], ["Ga", 0.5, 0.5, 0.4847], ["Ga", 0.6667, 0.8333, 0.4847], ["Ga", 0.5, 0.0, 0.4847], ["Ga", 0.6667, 0.3333, 0.4847], ["Ga", 0.8333, 0.6667, 0.4847], ["Ga", 0.8333, 0.1667, 0.4847], ["N", 0.1667, 0.6667, 0.4712], ["N", 0.3333, 1.0, 0.4712], ["N", 0.1667, 0.1667, 0.4712], ["N", 0.3333, 0.5, 0.4712], ["N", 0.5, 0.8333, 0.4712], ["N", 0.5, 0.3333, 0.4712], ["N", 0.6667, 0.6667, 0.4712], ["N", 0.8333, 1.0, 0.4712], ["N", 0.6667, 0.1667, 0.4712], ["N", 0.8333, 0.5, 0.4712], ["N", 0.0, 0.8333, 0.4712], ["N", 1.0, 0.3333, 0.4712], ["Ga", 0.1667, 0.6667, 0.4297], ["Ga", 0.3333, 1.0, 0.4297], ["Ga", 0.1667, 0.1667, 0.4297], ["Ga", 0.3333, 0.5, 0.4297], ["Ga", 0.5, 0.8333, 0.4297], ["Ga", 0.5, 0.3333, 0.4297], ["Ga", 0.6667, 0.6667, 0.4297], ["Ga", 0.8333, 1.0, 0.4297], ["Ga", 0.6667, 0.1667, 0.4297], ["Ga", 0.8333, 0.5, 0.4297], ["Ga", 0.0, 0.8333, 0.4297], ["Ga", 1.0, 0.3333, 0.4297], ["N", 0.0, 0.5, 0.4161], ["N", 0.1667, 0.8333, 0.4161], ["N", 0.0, 0.0, 0.4161], ["N", 0.1667, 0.3333, 0.4161], ["N", 0.3333, 0.6667, 0.4161], ["N", 0.3333, 0.1667, 0.4161], ["N", 0.5, 0.5, 0.4161], ["N", 0.6667, 0.8333, 0.4161], ["N", 0.5, 0.0, 0.4161], ["N", 0.6667, 0.3333, 0.4161], ["N", 0.8333, 0.6667, 0.4161], ["N", 0.8333, 0.1667, 0.4161], ["Ga", 0.0, 0.5, 0.3746], ["Ga", 0.1667, 0.8333, 0.3746], ["Ga", 0.0, 0.0, 0.3746], ["Ga", 0.1667, 0.3333, 0.3746], ["Ga", 0.3333, 0.6667, 0.3746], ["Ga", 0.3333, 0.1667, 0.3746], ["Ga", 0.5, 0.5, 0.3746], ["Ga", 0.6667, 0.8333, 0.3746], ["Ga", 0.5, 0.0, 0.3746], ["Ga", 0.6667, 0.3333, 0.3746], ["Ga", 0.8333, 0.6667, 0.3746], ["Ga", 0.8333, 0.1667, 0.3746], ["N", 0.1667, 0.6667, 0.361], ["N", 0.3333, 1.0, 0.361], ["N", 0.1667, 0.1667, 0.361], ["N", 0.3333, 0.5, 0.361], ["N", 0.5, 0.8333, 0.361], ["N", 0.5, 0.3333, 0.361], ["N", 0.6667, 0.6667, 0.361], ["N", 0.8333, 1.0, 0.361], ["N", 0.6667, 0.1667, 0.361], ["N", 0.8333, 0.5, 0.361], ["N", 0.0, 0.8333, 0.361], ["N", 1.0, 0.3333, 0.361], ["H", 0.3333, 1.0, 0.3394], ["H", 0.1667, 0.1667, 0.3394], ["H", 0.3333, 0.5, 0.3394], ["H", 0.5, 0.8333, 0.3394], ["H", 0.6667, 0.6667, 0.3394], ["H", 0.6667, 0.1667, 0.3394], ["H", 0.8333, 0.5, 0.3394], ["H", 0.0, 0.8333, 0.3394], ["H", 1.0, 0.3333, 0.3394], ["Ga", 0.001, 0.4998, 0.9993], ["Ga", 0.172, 0.8324, 0.9986], ["Ga", 0.9997, 0.003, 0.9989], ["Ga", 0.1648, 0.3306, 0.9993], ["Ga", 0.3358, 0.6625, 0.001], ["Ga", 0.3288, 0.1621, 0.0008], ["Ga", 0.5012, 0.4944, 0.0016], ["Ga", 0.6664, 0.8302, 0.9972], ["Ga", 0.5008, 0.0011, 0.0003], ["Ga", 0.6747, 0.3347, 0.0004], ["Ga", 0.8384, 0.6699, 0.0008], ["Ga", 0.8294, 0.1615, 0.0011], ["N", 0.1686, 0.665, 0.0134], ["N", 0.3333, 0.9983, 0.0139], ["N", 0.1645, 0.1666, 0.0138], ["N", 0.3327, 0.4938, 0.0138], ["N", 0.5025, 0.8329, 0.013], ["N", 0.5024, 0.3281, 0.0137], ["N", 0.6673, 0.6652, 0.0133], ["N", 0.8309, 0.9943, 0.0133], ["N", 0.6667, 0.1664, 0.0144], ["N", 0.8366, 0.5025, 0.0139], ["N", 0.0061, 0.838, 0.0126], ["N", 0.9991, 0.3311, 0.013], ["Ga", 0.1667, 0.6668, 0.0547], ["Ga", 0.3332, 0.9994, 0.055], ["Ga", 0.1661, 0.1667, 0.055], ["Ga", 0.3329, 0.4988, 0.0552], ["Ga", 0.5012, 0.8336, 0.0545], ["Ga", 0.5005, 0.3323, 0.055], ["Ga", 0.667, 0.6673, 0.0547], ["Ga", 0.8328, 0.9984, 0.0546], ["Ga", 0.6665, 0.1666, 0.0553], ["Ga", 0.8339, 0.5003, 0.0551], ["Ga", 0.0017, 0.8347, 0.0544], ["Ga", 0.0002, 0.3333, 0.0546], ["N", 0.0, 0.5, 0.0686], ["N", 0.1667, 0.8333, 0.0686], ["N", 0.0, 0.0, 0.0686], ["N", 0.1667, 0.3333, 0.0686], ["N", 0.3333, 0.6667, 0.0686], ["N", 0.3333, 0.1667, 0.0686], ["N", 0.5, 0.5, 0.0686], ["N", 0.6667, 0.8333, 0.0686], ["N", 0.5, 0.0, 0.0686], ["N", 0.6667, 0.3333, 0.0686], ["N", 0.8333, 0.6667, 0.0686], ["N", 0.8333, 0.1667, 0.0686], ["Ga", 0.0, 0.5, 0.1101], ["Ga", 0.1667, 0.8333, 0.1101], ["Ga", 0.0, 0.0, 0.1101], ["Ga", 0.1667, 0.3333, 0.1101], ["Ga", 0.3333, 0.6667, 0.1101], ["Ga", 0.3333, 0.1667, 0.1101], ["Ga", 0.5, 0.5, 0.1101], ["Ga", 0.6667, 0.8333, 0.1101], ["Ga", 0.5, 0.0, 0.1101], ["Ga", 0.6667, 0.3333, 0.1101], ["Ga", 0.8333, 0.6667, 0.1101], ["Ga", 0.8333, 0.1667, 0.1101], ["N", 0.1667, 0.6667, 0.1237], ["N", 0.3333, 1.0, 0.1237], ["N", 0.1667, 0.1667, 0.1237], ["N", 0.3333, 0.5, 0.1237], ["N", 0.5, 0.8333, 0.1237], ["N", 0.5, 0.3333, 0.1237], ["N", 0.6667, 0.6667, 0.1237], ["N", 0.8333, 1.0, 0.1237], ["N", 0.6667, 0.1667, 0.1237], ["N", 0.8333, 0.5, 0.1237], ["N", 0.0, 0.8333, 0.1237], ["N", 1.0, 0.3333, 0.1237], ["Ga", 0.1667, 0.6667, 0.1652], ["Ga", 0.3333, 1.0, 0.1652], ["Ga", 0.1667, 0.1667, 0.1652], ["Ga", 0.3333, 0.5, 0.1652], ["Ga", 0.5, 0.8333, 0.1652], ["Ga", 0.5, 0.3333, 0.1652], ["Ga", 0.6667, 0.6667, 0.1652], ["Ga", 0.8333, 1.0, 0.1652], ["Ga", 0.6667, 0.1667, 0.1652], ["Ga", 0.8333, 0.5, 0.1652], ["Ga", 0.0, 0.8333, 0.1652], ["Ga", 1.0, 0.3333, 0.1652], ["N", 0.0, 0.5, 0.1788], ["N", 0.1667, 0.8333, 0.1788], ["N", 0.0, 0.0, 0.1788], ["N", 0.1667, 0.3333, 0.1788], ["N", 0.3333, 0.6667, 0.1788], ["N", 0.3333, 0.1667, 0.1788], ["N", 0.5, 0.5, 0.1788], ["N", 0.6667, 0.8333, 0.1788], ["N", 0.5, 0.0, 0.1788], ["N", 0.6667, 0.3333, 0.1788], ["N", 0.8333, 0.6667, 0.1788], ["N", 0.8333, 0.1667, 0.1788], ["Ga", 0.0, 0.5, 0.2203], ["Ga", 0.1667, 0.8333, 0.2203], ["Ga", 0.0, 0.0, 0.2203], ["Ga", 0.1667, 0.3333, 0.2203], ["Ga", 0.3333, 0.6667, 0.2203], ["Ga", 0.3333, 0.1667, 0.2203], ["Ga", 0.5, 0.5, 0.2203], ["Ga", 0.6667, 0.8333, 0.2203], ["Ga", 0.5, 0.0, 0.2203], ["Ga", 0.6667, 0.3333, 0.2203], ["Ga", 0.8333, 0.6667, 0.2203], ["Ga", 0.8333, 0.1667, 0.2203], ["N", 0.1667, 0.6667, 0.2338], ["N", 0.3333, 1.0, 0.2338], ["N", 0.1667, 0.1667, 0.2338], ["N", 0.3333, 0.5, 0.2338], ["N", 0.5, 0.8333, 0.2338], ["N", 0.5, 0.3333, 0.2338], ["N", 0.6667, 0.6667, 0.2338], ["N", 0.8333, 1.0, 0.2338], ["N", 0.6667, 0.1667, 0.2338], ["N", 0.8333, 0.5, 0.2338], ["N", 0.0, 0.8333, 0.2338], ["N", 1.0, 0.3333, 0.2338], ["H", 0.3333, 1.0, 0.2555], ["H", 0.1667, 0.1667, 0.2555], ["H", 0.3333, 0.5, 0.2555], ["H", 0.5, 0.8333, 0.2555], ["H", 0.6667, 0.6667, 0.2555], ["H", 0.6667, 0.1667, 0.2555], ["H", 0.8333, 0.5, 0.2555], ["H", 0.0, 0.8333, 0.2555], ["H", 1.0, 0.3333, 0.2555], ["Zn", 0.0807, 0.4472, 0.9348], ["Zn", 0.3394, 0.3449, 0.6512], ["Y", 0.5098, 0.3728, 0.89], ["O", 0.0607, 0.9987, 0.8387], ["O", 0.523, 0.0651, 0.746], ["O", 0.7911, 0.973, 0.6784], ["O", 0.6534, 0.6585, 0.6898], ["O", 0.9583, 0.3148, 0.7138], ["O", 0.9935, 0.684, 0.7987], ["O", 0.66, 0.7995, 0.9582], ["O", 0.8049, 0.1371, 0.9627], ["Zn", 0.0044, 0.1235, 0.8211], ["O", 0.8305, 0.3815, 0.8364], ["Y", 0.3577, 0.8175, 0.9373], ["Zn", 0.6542, 0.4914, 0.6537], ["Y", 0.9779, 0.3315, 0.8666], ["Zn", 0.5406, 0.5328, 0.7797], ["O", 0.56, 0.9964, 0.8464], ["O", 0.6538, 0.837, 0.6327], ["O", 0.1123, 0.5756, 0.8534], ["Zn", 0.831, 0.6803, 0.888], ["O", 0.6671, 0.4145, 0.7247], ["Zn", 0.1758, 0.5046, 0.648], ["Zn", 0.7856, 0.7838, 0.7558], ["Zn", 0.3258, 0.0539, 0.8925], ["O", 0.6886, 0.3395, 0.9602], ["O", 0.8433, 0.6567, 0.8482], ["O", 0.8348, 0.4956, 0.6771], ["Zn", 0.1481, 0.723, 0.7764], ["O", 0.3769, 0.4814, 0.802], ["O", 0.3301, 0.6922, 0.6342], ["O", 0.4995, 0.0046, 0.9614], ["O", 0.9057, 0.1146, 0.8589], ["O", 0.6568, 0.3328, 0.6329], ["Y", 0.0332, 0.8649, 0.9356], ["Zn", 0.1549, 0.3616, 0.703], ["Zn", 0.0029, 0.168, 0.6501], ["Zn", 0.9081, 0.1155, 0.7073], ["O", 0.1671, 0.3331, 0.6321], ["O", 0.1556, 0.0544, 0.9055], ["O", 0.0949, 0.4508, 0.788], ["Zn", 0.4685, 0.8561, 0.8747], ["O", 0.1574, 0.3301, 0.9582], ["O", 0.6728, 0.4808, 0.792], ["O", 0.4772, 0.3414, 0.6775], ["O", 0.5136, 0.012, 0.6339], ["Zn", 0.9994, 0.0126, 0.8768], ["O", 0.187, 0.8347, 0.9594], ["O", 0.8487, 0.1914, 0.6346], ["O", 0.6561, 0.1664, 0.6836], ["Zn", 0.4976, 0.0109, 0.7073], ["Y", 0.3679, 0.6867, 0.7419], ["Zn", 0.1083, 0.9975, 0.778], ["O", 0.43, 0.3431, 0.7565], ["O", 0.0955, 0.1707, 0.6866], ["O", 0.8854, 0.6967, 0.7406], ["O", 0.9966, 0.9975, 0.6344], ["Zn", 0.9851, 0.6683, 0.655], ["O", 0.3407, 0.6464, 0.9623], ["O", 0.8222, 0.6749, 0.6354], ["O", 0.1451, 0.6474, 0.7368], ["O", 0.4836, 0.8101, 0.7026], ["Zn", 0.3843, 0.9731, 0.7752], ["O", 0.3399, 0.7667, 0.7846], ["Zn", 0.8275, 0.351, 0.6499], ["O", 0.0185, 0.8011, 0.6878], ["Zn", 0.5011, 0.1829, 0.6599], ["O", 0.5783, 0.6684, 0.7492], ["Zn", 0.5031, 0.297, 0.9506], ["Zn", 0.9663, 0.1671, 0.9434], ["Zn", 0.8528, 0.5283, 0.9408], ["Zn", 0.8939, 0.8254, 0.8239], ["O", 0.349, 0.9929, 0.6812], ["O", 0.6877, 0.5388, 0.9127], ["Zn", 0.8947, 0.3362, 0.8004], ["Zn", 0.4822, 0.1008, 0.8358], ["Zn", 0.6671, 0.6365, 0.9461], ["O", 0.8445, 0.1376, 0.804], ["O", 0.5796, 0.931, 0.9107], ["O", 0.9826, 0.6709, 0.9087], ["O", 0.2989, 0.4941, 0.6774], ["Y", 0.2601, 0.5774, 0.8195], ["O", 0.3415, 0.3916, 0.9096], ["O", 0.5011, 0.4755, 0.9619], ["O", 0.5063, 0.2013, 0.9134], ["O", 0.4179, 0.6686, 0.8584], ["O", 0.9873, 0.4978, 0.9608], ["O", 0.2219, 0.5805, 0.9095], ["O", 0.5353, 0.4619, 0.8472], ["Zn", 0.1391, 0.6799, 0.8888], ["O", 0.3958, 0.1815, 0.8595], ["O", 0.5012, 0.5179, 0.6332], ["Y", 0.3213, 0.2763, 0.827], ["Zn", 0.7754, 0.3348, 0.707], ["O", 0.3064, 0.8686, 0.8929], ["Y", 0.493, 0.6812, 0.6617], ["Y", 0.1612, 0.0056, 0.6671], ["O", 0.7126, 0.8192, 0.829], ["Zn", 0.0844, 0.7867, 0.7253], ["O", 0.8521, 0.685, 0.9615], ["Y", 0.4929, 0.4539, 0.7165], ["Zn", 0.572, 0.6518, 0.8427], ["O", 0.1945, 0.9147, 0.7579], ["Zn", 0.851, 0.5642, 0.7711], ["O", 0.2773, 0.4594, 0.7354], ["Y", 0.5883, 0.2778, 0.7638], ["O", 0.0054, 0.025, 0.9592], ["Zn", 0.6812, 0.0366, 0.6554], ["O", 0.1592, 0.1847, 0.7917], ["O", 0.0119, 0.5098, 0.6346], ["O", 0.9416, 0.2787, 0.9119], ["Zn", 0.6727, 0.8373, 0.7094], ["O", 0.9092, 0.9103, 0.7847], ["Zn", 0.7177, 0.8858, 0.9213], ["Zn", 0.8058, 0.6143, 0.7045], ["O", 0.1546, 0.8348, 0.6347], ["Zn", 0.0238, 0.4446, 0.748], ["Zn", 0.7062, 0.4679, 0.8316], ["Zn", 0.2161, 0.2026, 0.9343], ["Y", 0.6612, 0.1454, 0.9331], ["Zn", 0.7269, 0.9968, 0.8373], ["O", 0.8302, 0.3757, 0.7645], ["O", 0.8086, 0.9697, 0.7361], ["Zn", 0.3487, 0.4961, 0.9446], ["Zn", 0.3354, 0.8673, 0.6499], ["O", 0.4354, 0.1411, 0.7999], ["O", 0.1904, 0.3668, 0.8497], ["Zn", 0.2966, 0.5019, 0.882], ["O", 0.8594, 0.8639, 0.903], ["Zn", 0.2546, 0.3505, 0.7689], ["Zn", 0.8282, 0.035, 0.7726], ["Zn", 0.9763, 0.6009, 0.8347], ["O", 0.3196, 0.1627, 0.635], ["O", 0.3205, 0.1672, 0.962], ["Zn", 0.8187, 0.843, 0.6517]]}, "structure_after_r2scan": {"lattice_angstrom": [[9.567, 5.524, 0.0], [-9.567, 5.524, 0.0], [0.0, 0.0, 47.166]], "sites_fractional": [["Ga", 0.002, 0.503, 0.5945], ["Ga", 0.1638, 0.8342, 0.5953], ["Ga", 0.9995, 0.9989, 0.595], ["Ga", 0.1669, 0.3331, 0.5931], ["Ga", 0.3342, 0.673, 0.5944], ["Ga", 0.3306, 0.1647, 0.5959], ["Ga", 0.4996, 0.5031, 0.5945], ["Ga", 0.6637, 0.8342, 0.5944], ["Ga", 0.5031, 0.0035, 0.5948], ["Ga", 0.6623, 0.3333, 0.5944], ["Ga", 0.8306, 0.6678, 0.596], ["Ga", 0.8351, 0.17, 0.5947], ["N", 0.1665, 0.6695, 0.5812], ["N", 0.3332, 1.0, 0.5818], ["N", 0.1652, 0.165, 0.581], ["N", 0.3329, 0.5042, 0.5814], ["N", 0.4998, 0.8362, 0.5806], ["N", 0.4959, 0.3335, 0.5814], ["N", 0.6666, 0.6686, 0.5811], ["N", 0.8333, 0.0019, 0.5818], ["N", 0.6689, 0.1698, 0.5812], ["N", 0.833, 0.5018, 0.5822], ["N", 0.9974, 0.8324, 0.5815], ["N", 0.0005, 0.3358, 0.581], ["Ga", 0.1668, 0.6673, 0.5398], ["Ga", 0.3333, 0.0, 0.5403], ["Ga", 0.1667, 0.166, 0.5398], ["Ga", 0.3336, 0.501, 0.5398], ["Ga", 0.5, 0.8338, 0.5396], ["Ga", 0.499, 0.333, 0.54], ["Ga", 0.6671, 0.667, 0.5399], ["Ga", 0.8335, 0.0003, 0.5401], ["Ga", 0.667, 0.1669, 0.5398], ["Ga", 0.8333, 0.5006, 0.5403], ["Ga", 0.9995, 0.833, 0.5401], ["Ga", 0.9998, 0.3337, 0.5396], ["N", 0.0, 0.5, 0.5262], ["N", 0.1667, 0.8333, 0.5262], ["N", 0.0, 0.0, 0.5262], ["N", 0.1667, 0.3333, 0.5262], ["N", 0.3333, 0.6667, 0.5262], ["N", 0.3333, 0.1667, 0.5262], ["N", 0.5, 0.5, 0.5262], ["N", 0.6667, 0.8333, 0.5262], ["N", 0.5, 0.0, 0.5262], ["N", 0.6667, 0.3333, 0.5262], ["N", 0.8333, 0.6667, 0.5262], ["N", 0.8333, 0.1667, 0.5262], ["Ga", 0.0, 0.5, 0.4847], ["Ga", 0.1667, 0.8333, 0.4847], ["Ga", 0.0, 0.0, 0.4847], ["Ga", 0.1667, 0.3333, 0.4847], ["Ga", 0.3333, 0.6667, 0.4847], ["Ga", 0.3333, 0.1667, 0.4847], ["Ga", 0.5, 0.5, 0.4847], ["Ga", 0.6667, 0.8333, 0.4847], ["Ga", 0.5, 0.0, 0.4847], ["Ga", 0.6667, 0.3333, 0.4847], ["Ga", 0.8333, 0.6667, 0.4847], ["Ga", 0.8333, 0.1667, 0.4847], ["N", 0.1667, 0.6667, 0.4712], ["N", 0.3333, 1.0, 0.4712], ["N", 0.1667, 0.1667, 0.4712], ["N", 0.3333, 0.5, 0.4712], ["N", 0.5, 0.8333, 0.4712], ["N", 0.5, 0.3333, 0.4712], ["N", 0.6667, 0.6667, 0.4712], ["N", 0.8333, 1.0, 0.4712], ["N", 0.6667, 0.1667, 0.4712], ["N", 0.8333, 0.5, 0.4712], ["N", 0.0, 0.8333, 0.4712], ["N", 1.0, 0.3333, 0.4712], ["Ga", 0.1667, 0.6667, 0.4297], ["Ga", 0.3333, 1.0, 0.4297], ["Ga", 0.1667, 0.1667, 0.4297], ["Ga", 0.3333, 0.5, 0.4297], ["Ga", 0.5, 0.8333, 0.4297], ["Ga", 0.5, 0.3333, 0.4297], ["Ga", 0.6667, 0.6667, 0.4297], ["Ga", 0.8333, 1.0, 0.4297], ["Ga", 0.6667, 0.1667, 0.4297], ["Ga", 0.8333, 0.5, 0.4297], ["Ga", 0.0, 0.8333, 0.4297], ["Ga", 1.0, 0.3333, 0.4297], ["N", 0.0, 0.5, 0.4161], ["N", 0.1667, 0.8333, 0.4161], ["N", 0.0, 0.0, 0.4161], ["N", 0.1667, 0.3333, 0.4161], ["N", 0.3333, 0.6667, 0.4161], ["N", 0.3333, 0.1667, 0.4161], ["N", 0.5, 0.5, 0.4161], ["N", 0.6667, 0.8333, 0.4161], ["N", 0.5, 0.0, 0.4161], ["N", 0.6667, 0.3333, 0.4161], ["N", 0.8333, 0.6667, 0.4161], ["N", 0.8333, 0.1667, 0.4161], ["Ga", 0.0, 0.5, 0.3746], ["Ga", 0.1667, 0.8333, 0.3746], ["Ga", 0.0, 0.0, 0.3746], ["Ga", 0.1667, 0.3333, 0.3746], ["Ga", 0.3333, 0.6667, 0.3746], ["Ga", 0.3333, 0.1667, 0.3746], ["Ga", 0.5, 0.5, 0.3746], ["Ga", 0.6667, 0.8333, 0.3746], ["Ga", 0.5, 0.0, 0.3746], ["Ga", 0.6667, 0.3333, 0.3746], ["Ga", 0.8333, 0.6667, 0.3746], ["Ga", 0.8333, 0.1667, 0.3746], ["N", 0.1667, 0.6667, 0.361], ["N", 0.3333, 1.0, 0.361], ["N", 0.1667, 0.1667, 0.361], ["N", 0.3333, 0.5, 0.361], ["N", 0.5, 0.8333, 0.361], ["N", 0.5, 0.3333, 0.361], ["N", 0.6667, 0.6667, 0.361], ["N", 0.8333, 1.0, 0.361], ["N", 0.6667, 0.1667, 0.361], ["N", 0.8333, 0.5, 0.361], ["N", 0.0, 0.8333, 0.361], ["N", 1.0, 0.3333, 0.361], ["H", 0.3333, 1.0, 0.3394], ["H", 0.1667, 0.1667, 0.3394], ["H", 0.3333, 0.5, 0.3394], ["H", 0.5, 0.8333, 0.3394], ["H", 0.6667, 0.6667, 0.3394], ["H", 0.6667, 0.1667, 0.3394], ["H", 0.8333, 0.5, 0.3394], ["H", 0.0, 0.8333, 0.3394], ["H", 1.0, 0.3333, 0.3394], ["Ga", 0.0008, 0.5, 0.0001], ["Ga", 0.1719, 0.8325, 0.9987], ["Ga", 0.0002, 0.0032, 0.9989], ["Ga", 0.1641, 0.3303, 0.9993], ["Ga", 0.3355, 0.6626, 0.0007], ["Ga", 0.33, 0.1629, 0.0007], ["Ga", 0.5001, 0.4944, 0.0012], ["Ga", 0.6667, 0.83, 0.9972], ["Ga", 0.5012, 0.0019, 0.0002], ["Ga", 0.6739, 0.3347, 0.0002], ["Ga", 0.8369, 0.669, 0.0009], ["Ga", 0.8284, 0.1609, 0.0015], ["N", 0.1692, 0.6656, 0.0135], ["N", 0.3335, 0.9987, 0.0139], ["N", 0.1651, 0.1669, 0.0137], ["N", 0.3322, 0.4941, 0.0136], ["N", 0.5027, 0.8332, 0.0128], ["N", 0.5027, 0.3291, 0.0136], ["N", 0.6665, 0.6646, 0.0133], ["N", 0.8314, 0.9941, 0.0134], ["N", 0.6664, 0.167, 0.0145], ["N", 0.8358, 0.5021, 0.0141], ["N", 0.0054, 0.8375, 0.0125], ["N", 0.9988, 0.3307, 0.0132], ["Ga", 0.167, 0.667, 0.0548], ["Ga", 0.3332, 0.9996, 0.0549], ["Ga", 0.1661, 0.1668, 0.0549], ["Ga", 0.3327, 0.4989, 0.055], ["Ga", 0.5012, 0.8337, 0.0544], ["Ga", 0.5006, 0.3325, 0.055], ["Ga", 0.6668, 0.6672, 0.0547], ["Ga", 0.8328, 0.9983, 0.0547], ["Ga", 0.6662, 0.1667, 0.0554], ["Ga", 0.8335, 0.5002, 0.0552], ["Ga", 0.0015, 0.8347, 0.0544], ["Ga", 0.0002, 0.3332, 0.0548], ["N", 0.0, 0.5, 0.0686], ["N", 0.1667, 0.8333, 0.0686], ["N", 0.0, 0.0, 0.0686], ["N", 0.1667, 0.3333, 0.0686], ["N", 0.3333, 0.6667, 0.0686], ["N", 0.3333, 0.1667, 0.0686], ["N", 0.5, 0.5, 0.0686], ["N", 0.6667, 0.8333, 0.0686], ["N", 0.5, 0.0, 0.0686], ["N", 0.6667, 0.3333, 0.0686], ["N", 0.8333, 0.6667, 0.0686], ["N", 0.8333, 0.1667, 0.0686], ["Ga", 0.0, 0.5, 0.1101], ["Ga", 0.1667, 0.8333, 0.1101], ["Ga", 0.0, 0.0, 0.1101], ["Ga", 0.1667, 0.3333, 0.1101], ["Ga", 0.3333, 0.6667, 0.1101], ["Ga", 0.3333, 0.1667, 0.1101], ["Ga", 0.5, 0.5, 0.1101], ["Ga", 0.6667, 0.8333, 0.1101], ["Ga", 0.5, 0.0, 0.1101], ["Ga", 0.6667, 0.3333, 0.1101], ["Ga", 0.8333, 0.6667, 0.1101], ["Ga", 0.8333, 0.1667, 0.1101], ["N", 0.1667, 0.6667, 0.1237], ["N", 0.3333, 1.0, 0.1237], ["N", 0.1667, 0.1667, 0.1237], ["N", 0.3333, 0.5, 0.1237], ["N", 0.5, 0.8333, 0.1237], ["N", 0.5, 0.3333, 0.1237], ["N", 0.6667, 0.6667, 0.1237], ["N", 0.8333, 1.0, 0.1237], ["N", 0.6667, 0.1667, 0.1237], ["N", 0.8333, 0.5, 0.1237], ["N", 0.0, 0.8333, 0.1237], ["N", 1.0, 0.3333, 0.1237], ["Ga", 0.1667, 0.6667, 0.1652], ["Ga", 0.3333, 1.0, 0.1652], ["Ga", 0.1667, 0.1667, 0.1652], ["Ga", 0.3333, 0.5, 0.1652], ["Ga", 0.5, 0.8333, 0.1652], ["Ga", 0.5, 0.3333, 0.1652], ["Ga", 0.6667, 0.6667, 0.1652], ["Ga", 0.8333, 1.0, 0.1652], ["Ga", 0.6667, 0.1667, 0.1652], ["Ga", 0.8333, 0.5, 0.1652], ["Ga", 0.0, 0.8333, 0.1652], ["Ga", 1.0, 0.3333, 0.1652], ["N", 0.0, 0.5, 0.1788], ["N", 0.1667, 0.8333, 0.1788], ["N", 0.0, 0.0, 0.1788], ["N", 0.1667, 0.3333, 0.1788], ["N", 0.3333, 0.6667, 0.1788], ["N", 0.3333, 0.1667, 0.1788], ["N", 0.5, 0.5, 0.1788], ["N", 0.6667, 0.8333, 0.1788], ["N", 0.5, 0.0, 0.1788], ["N", 0.6667, 0.3333, 0.1788], ["N", 0.8333, 0.6667, 0.1788], ["N", 0.8333, 0.1667, 0.1788], ["Ga", 0.0, 0.5, 0.2203], ["Ga", 0.1667, 0.8333, 0.2203], ["Ga", 0.0, 0.0, 0.2203], ["Ga", 0.1667, 0.3333, 0.2203], ["Ga", 0.3333, 0.6667, 0.2203], ["Ga", 0.3333, 0.1667, 0.2203], ["Ga", 0.5, 0.5, 0.2203], ["Ga", 0.6667, 0.8333, 0.2203], ["Ga", 0.5, 0.0, 0.2203], ["Ga", 0.6667, 0.3333, 0.2203], ["Ga", 0.8333, 0.6667, 0.2203], ["Ga", 0.8333, 0.1667, 0.2203], ["N", 0.1667, 0.6667, 0.2338], ["N", 0.3333, 1.0, 0.2338], ["N", 0.1667, 0.1667, 0.2338], ["N", 0.3333, 0.5, 0.2338], ["N", 0.5, 0.8333, 0.2338], ["N", 0.5, 0.3333, 0.2338], ["N", 0.6667, 0.6667, 0.2338], ["N", 0.8333, 1.0, 0.2338], ["N", 0.6667, 0.1667, 0.2338], ["N", 0.8333, 0.5, 0.2338], ["N", 0.0, 0.8333, 0.2338], ["N", 1.0, 0.3333, 0.2338], ["H", 0.3333, 1.0, 0.2555], ["H", 0.1667, 0.1667, 0.2555], ["H", 0.3333, 0.5, 0.2555], ["H", 0.5, 0.8333, 0.2555], ["H", 0.6667, 0.6667, 0.2555], ["H", 0.6667, 0.1667, 0.2555], ["H", 0.8333, 0.5, 0.2555], ["H", 0.0, 0.8333, 0.2555], ["H", 1.0, 0.3333, 0.2555], ["Zn", 0.0733, 0.4424, 0.9357], ["Zn", 0.3374, 0.3374, 0.6516], ["Y", 0.4977, 0.3647, 0.8877], ["O", 0.054, 0.9886, 0.8407], ["O", 0.5274, 0.0522, 0.7447], ["O", 0.7838, 0.9546, 0.6803], ["O", 0.6467, 0.6348, 0.6898], ["O", 0.9565, 0.3018, 0.714], ["O", 0.9993, 0.6618, 0.798], ["O", 0.662, 0.7981, 0.9584], ["O", 0.7997, 0.1322, 0.9635], ["Zn", 0.0525, 0.1591, 0.829], ["O", 0.8363, 0.3765, 0.8372], ["Y", 0.3605, 0.8225, 0.9377], ["Zn", 0.6501, 0.4872, 0.6549], ["Y", 0.9665, 0.3303, 0.8687], ["Zn", 0.5495, 0.5327, 0.7787], ["O", 0.5723, 0.9902, 0.8483], ["O", 0.6526, 0.8325, 0.6334], ["O", 0.1182, 0.581, 0.8543], ["Zn", 0.8243, 0.6719, 0.8882], ["O", 0.6677, 0.3968, 0.7244], ["Zn", 0.1757, 0.5014, 0.6485], ["Zn", 0.7963, 0.7783, 0.7549], ["Zn", 0.3242, 0.0498, 0.8904], ["O", 0.6875, 0.3392, 0.96], ["O", 0.8488, 0.6573, 0.8484], ["O", 0.8393, 0.4875, 0.6775], ["Zn", 0.1535, 0.7157, 0.7755], ["O", 0.3888, 0.4884, 0.8019], ["O", 0.3321, 0.6872, 0.6345], ["O", 0.5005, 0.0079, 0.9615], ["O", 0.909, 0.1142, 0.8641], ["O", 0.6559, 0.3308, 0.6335], ["Y", 0.0281, 0.8576, 0.9358], ["Zn", 0.1548, 0.3514, 0.7035], ["Zn", 0.0052, 0.1647, 0.6504], ["Zn", 0.9063, 0.1, 0.7082], ["O", 0.1676, 0.3293, 0.6324], ["O", 0.1568, 0.0478, 0.9061], ["O", 0.106, 0.433, 0.7857], ["Zn", 0.4687, 0.8455, 0.8752], ["O", 0.1528, 0.3267, 0.9582], ["O", 0.6697, 0.4644, 0.7929], ["O", 0.4688, 0.3274, 0.6785], ["O", 0.5134, 0.0079, 0.6339], ["Zn", 0.999, 0.0065, 0.8788], ["O", 0.186, 0.8348, 0.9595], ["O", 0.848, 0.184, 0.635], ["O", 0.6561, 0.1551, 0.6829], ["Zn", 0.4979, 0.998, 0.7063], ["Y", 0.366, 0.6707, 0.7414], ["Zn", 0.1164, 0.9921, 0.7812], ["O", 0.44, 0.3313, 0.7614], ["O", 0.0919, 0.1601, 0.6871], ["O", 0.886, 0.6799, 0.7406], ["O", 0.9954, 0.9927, 0.6348], ["Zn", 0.9848, 0.6624, 0.6555], ["O", 0.339, 0.6472, 0.9619], ["O", 0.8219, 0.6703, 0.6359], ["O", 0.1459, 0.6352, 0.736], ["O", 0.4832, 0.7971, 0.7032], ["Zn", 0.3917, 0.9577, 0.7739], ["O", 0.344, 0.7561, 0.7836], ["Zn", 0.8273, 0.3453, 0.6492], ["O", 0.0229, 0.7965, 0.6882], ["Zn", 0.5001, 0.1743, 0.6598], ["O", 0.5847, 0.6606, 0.7474], ["Zn", 0.5039, 0.2999, 0.9488], ["Zn", 0.9604, 0.1639, 0.9439], ["Zn", 0.8489, 0.5224, 0.9413], ["Zn", 0.8897, 0.8281, 0.8257], ["O", 0.3488, 0.9847, 0.6811], ["O", 0.6738, 0.5313, 0.9115], ["Zn", 0.9046, 0.328, 0.8016], ["Zn", 0.4929, 0.0908, 0.8371], ["Zn", 0.6632, 0.6326, 0.9452], ["O", 0.8739, 0.1388, 0.8073], ["O", 0.578, 0.9276, 0.9112], ["O", 0.9754, 0.661, 0.9093], ["O", 0.2941, 0.4905, 0.6782], ["Y", 0.2584, 0.5676, 0.8208], ["O", 0.3325, 0.3824, 0.9092], ["O", 0.4958, 0.4747, 0.9616], ["O", 0.5057, 0.2012, 0.912], ["O", 0.4152, 0.6562, 0.8591], ["O", 0.9872, 0.4998, 0.9618], ["O", 0.2127, 0.5659, 0.9094], ["O", 0.546, 0.4599, 0.8454], ["Zn", 0.1381, 0.677, 0.8902], ["O", 0.4004, 0.1765, 0.8561], ["O", 0.4983, 0.5104, 0.6337], ["Y", 0.3903, 0.282, 0.8142], ["Zn", 0.78, 0.3228, 0.7054], ["O", 0.3073, 0.8645, 0.893], ["Y", 0.4924, 0.6724, 0.6627], ["Y", 0.1617, 0.9989, 0.6671], ["O", 0.7087, 0.8167, 0.8288], ["Zn", 0.0851, 0.7778, 0.7255], ["O", 0.8476, 0.68, 0.9615], ["Y", 0.4877, 0.4328, 0.7186], ["Zn", 0.5692, 0.6448, 0.8412], ["O", 0.1965, 0.9057, 0.7591], ["Zn", 0.8501, 0.5521, 0.7721], ["O", 0.2836, 0.4421, 0.7357], ["Y", 0.6011, 0.2626, 0.7625], ["O", 0.0077, 0.0251, 0.959], ["Zn", 0.6812, 0.0252, 0.6554], ["O", 0.1784, 0.1825, 0.7944], ["O", 0.0121, 0.5053, 0.6346], ["O", 0.9191, 0.2764, 0.9141], ["Zn", 0.6709, 0.8243, 0.7121], ["O", 0.9161, 0.8921, 0.785], ["Zn", 0.7158, 0.8827, 0.9214], ["Zn", 0.8002, 0.5971, 0.7051], ["O", 0.1538, 0.8289, 0.6347], ["Zn", 0.0201, 0.4347, 0.7472], ["Zn", 0.72, 0.4677, 0.8324], ["Zn", 0.2116, 0.1953, 0.935], ["Y", 0.6643, 0.1477, 0.9324], ["Zn", 0.7462, 0.0015, 0.8393], ["O", 0.8362, 0.3655, 0.7662], ["O", 0.8125, 0.9632, 0.7388], ["Zn", 0.3433, 0.4944, 0.9436], ["Zn", 0.335, 0.8608, 0.6496], ["O", 0.4571, 0.1282, 0.799], ["O", 0.1658, 0.3625, 0.8484], ["Zn", 0.2844, 0.4873, 0.8814], ["O", 0.8557, 0.8549, 0.9041], ["Zn", 0.2322, 0.3543, 0.773], ["Zn", 0.8516, 0.0271, 0.7768], ["Zn", 0.987, 0.611, 0.8362], ["O", 0.3182, 0.1564, 0.6349], ["O", 0.3244, 0.1697, 0.9621], ["Zn", 0.8186, 0.8377, 0.6521]]}, "definitions": "The barrier for holes is the channel's valence edge less the insulator's, and that for electrons is the insulator's conduction edge less the channel's. By our own rule, the glass's valence edge passes over one filled level for every 20 anions, which in oxides usually puts it 0.2 to 0.7 eV under the highest, and with nitrogen can put it further. Its conduction edge passes over up to as many empty levels that are spread over fewer than ten atoms.", "run_times": ["r²SCAN and HSE06 on the channel's crystal (4 atoms): 11 s on 16 vCPUs (Intel Xeon).", "melt, quench and vibrations of the glass with PET-MAD, 6 runs (126 atoms): 2,283 to 2,630 s each on 4 vCPUs (AMD EPYC).", "r²SCAN relaxation of the glass in the DFT code, 6 runs (126 atoms): 142 to 496 s each on 16 vCPUs (Intel Xeon).", "levels of the glass in the DFT code, once with HSE06 and twice with dielectric-dependent PBE0, 6 runs (126 atoms): 652 to 1,145 s each on 16 vCPUs (Intel Xeon).", "melt and quench of the insulator on the channel with PET-MAD, 10 runs (303 atoms): 1,214 to 1,772 s each on 16 vCPUs (AMD EPYC).", "r²SCAN relaxation of the stack in the DFT code, 10 runs (393 atoms): 318 to 1,704 s each on 16 vCPUs (Intel Xeon)."]}